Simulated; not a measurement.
{"formula": "Ba4SrO5", "space_group": "I4/m", "property": "point defect", "of": {"defect": "interstitial H"}, "method": {"name": "r²SCAN supercell at one k-point, searched from several starting structures in PBEsol, relaxed in VASP, given its energies by single points in our DFT code, corrected for its size, and set against HSE06's band edges", "program": "VASP 6.6.1 for the supercells' structures, with our DFT code for their energies, our DFT code for the band edges and the permittivity, and pydefect 0.10.1 for the correction", "known_error": "Hydrogen's levels were 0.07 eV from measured ones on average in eight semiconductors, though in wide gaps it came out deep where a shallow state is also seen; formation energies were 0.5 eV off for Schottky and Frenkel pairs, nearly all in halides, and a like calculation of neutral oxygen vacancies was 0.8 eV off. All those tests but the oxygen vacancies' had VASP's energies for the supercells, and not our DFT code's. The cells weren't relaxed again in our DFT code, which would usually change the energies only slightly."}, "notes": ["Charges from +1 to −1 were calculated, in a supercell of 50 atoms whose images lie 10.2 Å apart. There, at one mean-value k-point, away from Γ, VASP relaxed twelve defect structures with PBEsol, and then, with r²SCAN, the best at each charge that the defect held. A relaxation stops, often at its first step in the second functional, once it is predicted to gain under 4 meV more in the first or 8 meV in the second, and that gain is counted. One that runs out of steps may have up to 50 meV left. The size correction (after Kumagai and Oba) uses a static permittivity of 44 to 67 by axis.", "Only its likeliest places were calculated, so a lower one may have been missed. Only the nearest neighbours are listed, so longer bonds may be left out. HSE06 often makes so wide a gap too narrow, by a few tenths of an eV or, in the widest, by over 2 eV, so levels may lie further from one edge or both than is given, and one just inside the true gap may be missed. The edges' error also passes into the formation energies of charged states, and of those with a shallow or localised carrier.", "The remaining notes are on the crystal's structure and ground state.", "The gap in r²SCAN is typically 20 to 30% too narrow, by our tests."], "structure": {"cell": {"a": 8.648, "c": 5.472}, "sites": [["Ba", "8h", 0.2024, 0.3985, 0], ["Sr", "2a", 0, 0, 0], ["O", "2b", 0, 0, 0.5], ["O", "8h", 0.0953, 0.7137, 0]], "relaxed_in": "r²SCAN", "starting_structure": "a calculated one from the Alexandria database"}, "values": {"host_band_gap_eV": 3.49, "stable_charges": [1, -1], "transition_levels": [{"charges": "+1/-1", "above_valence_band_eV": 2.71, "below_conduction_band_eV": 0.78}], "formation_energy_with_fermi_level_at_valence_band_top_eV": {"+1": -1.35, "-1": 4.08}, "formation_energy_with_fermi_level_in_mid_gap_eV": 0.4, "growth_for_these_energies": {"favours_the_defect": "most", "chemical_potentials_from_elements_at_0_K_eV": {"H": -0.71}, "in_equilibrium_with": ["H₂ gas at 1000 K and 1 bar"]}}, "ground_state": {"method": "r²SCAN", "program": "our DFT code", "energy_above_hull_meV_per_atom": 15, "magnetic_order": "none"}, "notes_on_the_results": {"notes": ["Aligned by the mean electrostatic potential, HSE06's valence-band top lies 0.73 eV below r²SCAN's, and its conduction-band bottom 0.29 eV above r²SCAN's, whose gap is 2.47 eV with the supercell's settings. Unless it is said below, a deep level stays put while those edges move, so its depth changes by that edge's shift.", "The formation energies and levels are from single points in our DFT code with r²SCAN, at the same k-point, on the structures that VASP relaxed: the perfect cell's and the defect's at charges of +1, 0 and −1. The elements' energies are our DFT code's too, as the chemical potentials are. The structures, the spins and the orbitals that decide which states count are VASP's. So are r²SCAN's own gap and band edges above.", "The level (+1/−1) takes more than one electron at once (negative U), and there the charge 0 lies 0.77 eV higher by a hydrogen-like estimate.", "At a charge of +1, it has 1 O at 0.96 Å. At a charge of −1, it has 4 Ba at 2.36 Å and 4 O at 2.68 Å.", "H₂ is taken as no richer than at 1000 K and 1 bar, and all else is at 0 K. Steam and hydrogen's other gaseous compounds are counted only as solids at 0 K, so in a crystal that hydrogen reduces easily the true formation energy is higher. With the Fermi level less than 1.35 eV above the valence-band top its energy is below zero, so it would form until it had pushed the Fermi level back."]}, "run_times": {"this_property": ["Our DFT code, r²SCAN single point, 5 runs: from 5 s (10 atoms, 45 k-points) to 28 s (51 atoms, 1 k-point, spin-polarised) on 4 vCPUs, summing to 80 s.", "Our DFT code, HSE06 single point with band energies (10 atoms, 45 k-points, bands at 2 k-points): 31 s on 16 vCPUs (AMD EPYC).", "Our DFT code, r²SCAN single point with band energies (10 atoms, 6×6×6 k-mesh, bands at 4 k-points): 8 s on 4 vCPUs (AMD EPYC).", "Our DFT code, r²SCAN DFPT Γ-point phonons, permittivity and Born charges with their ground state (10 atoms, 96 k-points, further k-points of its own for the field's response): 28 s on 16 vCPUs (AMD EPYC).", "pydefect, finite-size charge corrections, 15 runs: 2 to 3 s each on 4 vCPUs (AMD EPYC), summing to 41 s.", "Its runs, timed or not, include those on the perfect crystal, and any on an element, but not those behind its hull of competing phases."]}}